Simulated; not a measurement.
{"formula": "DyGa3", "space_group": "R-3m", "property": "plasma frequency and Fermi velocity", "method": {"name": "r²SCAN", "program": "Our DFT code and BoltzTraP2 26.3.1", "known_error": "In our tests on 28 metals, its plasma frequencies missed the measured ones by 13% in the median and were mostly too high, most of all in the magnets Fe and FeSn, at 1.7 and 2.6 times the measured."}, "notes": ["BoltzTraP2 interpolated the bands from 1513 irreducible k-points. The sums over the Fermi surface are at 300 K, without spin–orbit coupling. The plasma frequency is Drude's, unscreened. All electrons are taken to have one mean free path λ, which isn't calculated. Correlations that make electrons heavier are left out.", "The remaining notes are on the crystal's structure and ground state.", "Dy is calculated as trivalent, with its 4f electrons held in the core, so their moment and levels are left out. Its PAW file is pslibrary's, regenerated with an added f projector that was set by agreement with VASP."], "caution": "The crystal's structure or ground state is in some doubt; see the notes after the results.", "structure": {"cell": {"a": 6.181, "c": 27.403}, "sites": [["Dy", "6c", 0, 0, 0.1316], ["Dy", "6c", 0, 0, 0.2879], ["Ga", "18h", 0.1412, 0.8588, 0.4567], ["Ga", "18h", 0.1611, 0.8389, 0.0416]], "relaxed_in": "r²SCAN", "starting_structure": "a calculated one from the Materials Project"}, "values": {"plasma_frequency_eV": 3.69, "rms_fermi_velocity_1e5_m_per_s": 6.12, "resistivity_times_mean_free_path_1e-16_ohm_m2": 24.6, "lowest_plasma_frequency_eV": 3.36, "highest_plasma_frequency_eV": 4.28, "resistivity_times_mean_free_path_along_best_axis_1e-16_ohm_m2": 20.0, "resistivity_times_mean_free_path_along_worst_axis_1e-16_ohm_m2": 27.8}, "ground_state": {"method": "r²SCAN", "program": "our DFT code", "energy_above_hull_meV_per_atom": 10, "magnetic_order_without_4f_moments": "none"}, "notes_on_the_results": {"notes": ["The plasma frequency is 3.36 eV in the ab plane and 4.28 along c, with a root mean square of 3.69. On their own k-mesh, these sums have 0.26 states per eV and atom at the Fermi level.", "The resistivity times λ is 27.8 × 10⁻¹⁶ Ω m² in the ab plane and 20.0 along c, with a harmonic mean of 24.6.", "The remaining notes are on the crystal's structure and ground state.", "The crystal lies 10 meV per atom above another structure of this formula, one from the Materials Project in space group P6_3/mmc."]}, "run_times": {"this_property": ["Our DFT code, r²SCAN single point with band energies, 9 runs (16 atoms, 196 k-points): from 13 s (bands at 35 k-points) to 93 s (bands at 1,513 k-points) on 16 vCPUs (AMD EPYC), summing to 5.3 min.", "BoltzTraP2, band interpolation and Boltzmann transport, 5 runs (16 atoms, 4 bands): from 4 s (35 irreducible k-points) to 16 s (1,513 irreducible k-points) on 4 vCPUs (AMD EPYC), summing to 37 s.", "Together these used 87 vCPU-minutes."]}}